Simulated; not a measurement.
{"formula": "BaNb2O3(PO4)2", "space_group": "R-3c", "property": "refractive index and optical absorption", "method": {"name": "r²SCAN by independent particles, moved to HSE06's gap, without excitons, local fields, phonons or spin–orbit coupling", "program": "dft", "known_error": "In our tests on 54 crystals with direct gaps over 1.2 eV, it missed the refractive index measured below the gap by 3% on average, while Abbe numbers were about a quarter too high, and absorption near the edge was often only half the measured."}, "notes": ["The onsets share the error of HSE06's gap. In our tests on 35 oxides of early transition metals to which it gave over 4 eV, HSE06's gap was always wider than the measured one, mostly an edge of absorption, by 1.0 eV on average.", "The remaining notes are on the crystal's structure and ground state.", "In a wide-gap oxide of Ti, V, Nb, Ta, Mo or W, the gap in r²SCAN is typically 0 to 15% below the measured edge of absorption, by our tests."], "values": {"refractive_index_at_long_wavelengths": 1.91, "electronic_permittivity": 3.67, "refractive_index_at_589_nm": 1.96, "refractive_index_at_589_nm_by_polarisation": {"across c": 1.97, "along c": 1.96}, "birefringence_at_long_wavelengths": 0.004, "birefringence_at_589_nm": 0.009, "abbe_number": 25, "onset_of_direct_absorption_at_1_per_μm_eV": 4.26, "onset_above_band_gap_eV": 0.08, "onset_of_direct_absorption_at_10_per_μm_eV": 4.89, "direct_absorption_at_589_nm_per_μm": 0, "efficiency_of_an_ideal_solar_cell_0.5_μm_thick_by_direct_absorption_percent": 0.0}, "structure": {"cell": {"a": 5.09, "c": 59.066}, "sites": [["Ba", "6b", 0, 0, 0], ["Nb", "12c", 0, 0, 0.0656], ["P", "12c", 0, 0, 0.2009], ["O", "12c", 0, 0, 0.1754], ["O", "18e", 0.3858, 0, 0.25], ["O", "36f", 0.0138, 0.4339, 0.3765]], "relaxed_in": "r²SCAN", "starting_structure": "a calculated one from the Materials Cloud three-dimensional crystals database, as copied in the data set Massive Atomic Diversity"}, "ground_state": {"method": "r²SCAN", "program": "dft", "energy_above_hull_meV_per_atom": 0, "magnetic_order": "none"}, "notes_on_the_results": {"notes": ["Every transition is moved up by 1.06 eV, which makes the least direct gap 4.17 eV, as in HSE06. That is also its band gap.", "The transition across r²SCAN's least direct gap, at Γ, is weak: its Kane energy 2|p|²/m is 0.04 eV, as a mean over polarisations (0.06 across c and 0.00 along c). Several states lie at each end, and the Kane energy is summed over those at one end. The first transition at that point whose mean Kane energy is 1 eV or more lies 0.81 eV higher.", "The polarisations' onsets lie close together: their spread, from where one reaches 1 per μm to where all do, is 0.06 eV.", "Up to 11 eV, the mean ε₂, smoothed, has peaks of 5.0 at 5.2 eV, 4.3 at 6.4 eV and 3.3 at 10.3 eV."]}, "run_times": {"this_property": ["HSE06 single point (32 atoms, 16 k-points): 47 s on 16 vCPUs (AMD EPYC).", "r²SCAN single point with independent-particle optics, 2 runs (32 atoms, 49 k-points): 28 s (1 k-point for the optics, 80 empty bands) and 11 min (125 empty bands) on 4 vCPUs (AMD EPYC).", "Together these used 56 vCPU-minutes."]}}